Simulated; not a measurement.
{"formula": "Cs2IrF6", "space_group": "P-3m1", "property": "altermagnetism and spin splitting", "method": {"name": "r²SCAN", "program": "dft", "known_error": "Its classing of a given order agreed with a second analysis for all 137 antiferromagnets in our tests, so it is as sure as the calculated order and structure."}, "notes": ["These values belong to the calculated collinear order, which may well not be the real one, and another order would have others.", "In the calculated order, spins are opposed in all of the Ir–Ir pairs at 4.99 Å and in none at 6.24 Å. The real crystal's pattern can be another.", "The values leave out spin–orbit coupling.", "The remaining notes are on the crystal's structure and ground state.", "With spin–orbit coupling a gap in r²SCAN is usually too narrow, so it needn't be nearer the real one than the gap without.", "The magnetic orders were compared without spin–orbit coupling, which is strong on Ir, and can change which is lowest.", "r²SCAN can choose the wrong magnetic order, or give one to a crystal that really has none."], "caution": "The crystal's structure or ground state is in some doubt; see the notes after the results.", "structure": {"cell": {"a": 6.237, "c": 4.991}, "sites": [["Cs", "2d", "1/3", "2/3", 0.2925], ["Ir", "1a", 0, 0, 0], ["F", "6i", 0.1504, 0.8496, 0.7835]], "relaxed_in": "r²SCAN", "starting_structure": "a measured one from the Crystallography Open Database"}, "values": {"is_altermagnet": false, "largest_spin_moment_within_a_sphere_μB": 0.52}, "ground_state": {"method": "r²SCAN", "program": "dft", "energy_above_hull_meV_per_atom": 0, "magnetic_order": "antiferromagnetic", "kind_of_order_is_decided_in_this_method": false}, "notes_on_the_results": {"notes": ["It isn't an altermagnet, since a translation takes one spin's atoms to the other's, which makes the two spins' bands the same at every k-point. None of the orders that were searched is one.", "The remaining notes are on the crystal's structure and ground state.", "The magnetic order is undecided, since the lowest states are too close to rank with confidence.", "The gap depends on the order: in r²SCAN and on the same k-points, another state, with a net moment of 1.0 μB per formula unit, has a gap that is 0.06 eV narrower.", "Without a U, the gap in r²SCAN of a compound with moments on an open d shell can be several times too narrow.", "Spin–orbit coupling takes the ground state's largest spin moment from 0.52 to 0.29 μB."]}}